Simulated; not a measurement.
{"material": "Pd(001) on TaSi₂(10−11) (C40 structure)", "family": "metal films on ceramics with which they would react", "design": {"metal": "Pd(001)", "substrate": "TaSi2(10-11)"}, "interface": "Pd(001) on TaSi₂(10−11) (C40 structure)", "metal_structure": "fcc", "model": "A clean film on a clean face, at 0 K. It is strained to a common cell with at least six of its atoms to a layer, and never to a smaller one or a multiple of that, even where the two lattices match, so it usually meets the face at many different sites. The work of adhesion is the work to part them, or twice the metal's surface energy if that is less. The contact angle follows from it by the Young–Dupré equation.", "method": "r²SCAN+rVV10 with PAW at 450 eV, in the DFT code. The learned potential PET-MAD searched for the face's reconstruction and the film's placing, and DFT relaxed the lowest that it found, with the ceramic's lower half held and the film's outer layers rigid. There is no dipole correction. Each material's crystal and surface energy, and an insulator's band edges, were calculated once beforehand, and aren't among this design's timed runs.", "check_against_measurements": {"summary": "This method failed its check. On 45 pairs that would react, changes in the work of adhesion were 1.3 J/m² from those of liquid drops, mostly read at second hand, where 0.45 was allowed and predicting none gives 0.94. Under half of the large changes had the right sign. The drops' works were divided by 0.78, for temperature. A real drop lies on the products of its reaction, while this film lies on the unreacted crystal. The angle was not scored, and the height and any barrier are unchecked.", "properties": {}}, "caution": "Some of these results are doubtful; see the notes after them.", "work_of_adhesion_J_per_m2": 4.2, "work_to_part_J_per_m2": 4.43, "work_to_part_before_sides_relax_J_per_m2": 5.14, "work_to_part_by_PET_MAD_J_per_m2": 3.86, "given_back_as_sides_relax_J_per_m2": {"film": 0.37, "ceramic": 0.33}, "contact_angle_degrees": 0, "metal_surface_energy_J_per_m2": 2.1, "ceramic_surface_energy_mean_of_both_faces_J_per_m2": 2.44, "first_layer_above_highest_ceramic_atom_angstrom": 0.73, "first_layer_to_nearest_ceramic_atom": {"Pd–Si": {"least_angstrom": 2.22, "mean_angstrom": 2.38, "film_atoms": 15, "film_atoms_near_the_least": 15, "near_means_within_angstrom": 0.35}, "Pd–Ta": {"least_angstrom": 2.49, "mean_angstrom": 2.79, "film_atoms": 15, "film_atoms_near_the_least": 11, "near_means_within_angstrom": 0.35}}, "in_the_top_angstrom_of_a_cell_of_the_bare_face": "2 Si and 1 Ta", "area_angstrom2": 110.8, "film_principal_strains": [0.0325, -0.0554], "angle_as_laid_between_film_shortest_in_plane_bond_and_face_shortest_repeat_degrees": 22.1, "k_mesh": [3, 2, 1], "crystals": ["TaSi₂ is indexed in P6422, with a = 4.767 Å, c = 6.556 Å, as DFT relaxed it. It started from the Crystallography Open Database's entry 1532207, which PET-MAD relaxed first."], "structure_relaxed_by_PET_MAD": {"cell_angstrom": [[-6.704, -4.556, 0.0], [10.908, -9.112, 0.0], [0.0, 0.0, 28.451]], "elements": ["Si", "Si", "Si", "Si", "Si", "Si", "Si", "Si", "Si", "Si", "Si", "Si", "Ta", "Ta", "Ta", "Ta", "Ta", "Ta", "Ta", "Ta", "Ta", "Si", "Si", "Si", "Si", "Si", "Si", "Si", "Si", "Si", "Si", "Si", "Si", "Si", "Si", "Si", "Si", "Si", "Si", "Ta", "Ta", "Ta", "Ta", "Ta", "Ta", "Ta", "Ta", "Ta", "Si", "Si", "Si", "Si", "Si", "Si", "Si", "Si", "Si", "Si", "Si", "Si", "Si", "Si", "Si", "Si", "Si", "Si", "Ta", "Ta", "Ta", "Ta", "Ta", "Ta", "Ta", "Ta", "Ta", "Si", "Si", "Si", "Si", "Si", "Si", "Pd", "Pd", "Pd", "Pd", "Pd", "Pd", "Pd", "Pd", "Pd", "Pd", "Pd", "Pd", "Pd", "Pd", "Pd", "Pd", "Pd", "Pd", "Pd", "Pd", "Pd", "Pd", "Pd", "Pd", "Pd", "Pd", "Pd", "Pd", "Pd", "Pd", "Pd", "Pd", "Pd", "Pd", "Pd", "Pd", "Pd", "Pd", "Pd", "Pd", "Pd", "Pd", "Pd", "Pd", "Pd", "Pd", "Pd", "Pd", "Pd", "Pd", "Pd", "Pd", "Pd", "Pd", "Pd", "Pd", "Pd", "Pd", "Pd", "Pd"], "positions_angstrom": [[1.643, -8.178, 5.619], [0.242, -3.622, 5.619], [9.749, -8.178, 5.619], [-0.292, -9.521, 5.5], [-1.694, -4.965, 5.5], [7.813, -9.521, 5.5], [3.077, -3.959, 6.242], [-5.029, -3.959, 6.242], [4.478, -8.515, 6.242], [-1.061, -6.675, 6.922], [-2.463, -2.119, 6.922], [7.044, -6.675, 6.922], [1.32, -5.803, 6.799], [-0.082, -1.247, 6.799], [2.721, -10.358, 6.799], [-3.546, -6.047, 7.307], [5.961, -10.603, 7.307], [4.559, -6.047, 7.307], [0.306, -8.611, 8.021], [-1.096, -4.055, 8.021], [8.411, -8.611, 8.021], [1.387, -3.316, 7.916], [4.19, -12.428, 7.916], [2.788, -7.872, 7.916], [-2.238, -8.169, 8.404], [-3.64, -3.614, 8.404], [5.867, -8.169, 8.404], [-5.385, -5.336, 9.058], [4.122, -9.892, 9.058], [2.72, -5.336, 9.058], [0.293, -6.053, 9.158], [-1.108, -1.497, 9.158], [1.695, -10.609, 9.158], [-2.153, -5.642, 9.733], [7.354, -10.197, 9.733], [5.953, -5.642, 9.733], [1.706, -8.262, 10.234], [0.304, -3.706, 10.234], [9.811, -8.262, 10.234], [2.772, -2.887, 10.262], [5.576, -11.999, 10.262], [4.174, -7.443, 10.262], [-0.772, -7.711, 10.842], [-2.177, -3.163, 10.878], [7.342, -7.723, 10.849], [1.692, -5.682, 11.437], [0.272, -1.155, 11.473], [3.077, -10.256, 11.44], [-3.925, -4.998, 11.498], [5.596, -9.561, 11.453], [4.197, -4.992, 11.46], [-0.815, -5.211, 11.994], [8.679, -9.796, 11.995], [0.566, -9.787, 11.913], [-2.543, -6.96, 12.554], [6.918, -11.548, 12.609], [5.586, -6.969, 12.531], [1.67, -3.131, 12.606], [4.454, -12.273, 12.633], [3.13, -7.652, 12.557], [0.632, -7.26, 13.21], [-0.758, -2.713, 13.372], [2.056, -11.846, 13.26], [-5.014, -5.342, 13.841], [4.498, -9.898, 13.712], [3.137, -5.346, 13.8], [-1.139, -9.111, 13.745], [-2.573, -4.546, 13.8], [6.935, -9.075, 13.761], [0.661, -4.766, 14.357], [10.104, -9.312, 14.394], [2.013, -9.298, 14.092], [3.125, -2.874, 14.821], [5.743, -11.941, 14.901], [4.596, -7.396, 14.789], [-1.078, -6.642, 14.913], [-2.659, -1.981, 14.966], [7.124, -6.596, 15.023], [2.005, -7.018, 15.274], [0.572, -2.241, 15.531], [3.542, -9.982, 16.057], [2.895, -15.13, 16.897], [1.064, -13.022, 16.468], [-0.935, -11.062, 16.992], [-3.962, -9.735, 16.556], [6.675, -16.131, 17.202], [5.348, -13.902, 16.782], [3.493, -12.096, 16.751], [1.258, -9.506, 16.778], [-1.62, -8.447, 16.512], [8.797, -14.57, 16.682], [7.479, -12.261, 16.874], [5.693, -10.044, 16.832], [-3.248, -12.436, 17.101], [-6.302, -11.325, 16.855], [4.358, -17.636, 16.998], [2.48, -17.11, 18.975], [0.808, -14.925, 18.911], [-1.05, -12.894, 19.0], [-2.722, -10.659, 19.015], [-4.522, -8.719, 19.086], [4.691, -15.586, 19.005], [3.011, -13.428, 19.019], [1.199, -11.416, 18.883], [-0.462, -9.202, 18.959], [-2.209, -7.165, 18.964], [7.009, -14.096, 18.979], [5.323, -11.977, 18.905], [3.455, -9.971, 18.835], [1.716, -7.692, 19.065], [-0.085, -5.578, 19.114], [2.717, -15.305, 21.005], [0.982, -13.179, 21.005], [-0.753, -11.053, 21.005], [-2.488, -8.927, 21.005], [6.686, -15.912, 21.005], [4.951, -13.786, 21.005], [3.217, -11.66, 21.005], [1.482, -9.534, 21.005], [-0.253, -7.408, 21.005], [8.921, -14.394, 21.005], [7.186, -12.268, 21.005], [5.451, -10.142, 21.005], [-2.987, -12.572, 21.005], [-4.722, -10.445, 21.005], [4.452, -17.431, 21.005], [2.467, -17.127, 22.951], [0.732, -15.001, 22.951], [-1.003, -12.875, 22.951], [-2.738, -10.749, 22.951], [-4.472, -8.623, 22.951], [4.701, -15.609, 22.951], [2.967, -13.483, 22.951], [1.232, -11.357, 22.951], [-0.503, -9.23, 22.951], [-2.238, -7.104, 22.951], [6.936, -14.09, 22.951], [5.201, -11.964, 22.951], [3.466, -9.838, 22.951], [1.732, -7.712, 22.951], [-0.003, -5.586, 22.951]]}, "structure_relaxed_by_DFT": {"cell_angstrom": [[-6.704, -4.556, 0.0], [10.908, -9.112, 0.0], [0.0, 0.0, 28.451]], "elements": ["Si", "Si", "Si", "Si", "Si", "Si", "Si", "Si", "Si", "Si", "Si", "Si", "Ta", "Ta", "Ta", "Ta", "Ta", "Ta", "Ta", "Ta", "Ta", "Si", "Si", "Si", "Si", "Si", "Si", "Si", "Si", "Si", "Si", "Si", "Si", "Si", "Si", "Si", "Si", "Si", "Si", "Ta", "Ta", "Ta", "Ta", "Ta", "Ta", "Ta", "Ta", "Ta", "Si", "Si", "Si", "Si", "Si", "Si", "Si", "Si", "Si", "Si", "Si", "Si", "Si", "Si", "Si", "Si", "Si", "Si", "Ta", "Ta", "Ta", "Ta", "Ta", "Ta", "Ta", "Ta", "Ta", "Si", "Si", "Si", "Si", "Si", "Si", "Pd", "Pd", "Pd", "Pd", "Pd", "Pd", "Pd", "Pd", "Pd", "Pd", "Pd", "Pd", "Pd", "Pd", "Pd", "Pd", "Pd", "Pd", "Pd", "Pd", "Pd", "Pd", "Pd", "Pd", "Pd", "Pd", "Pd", "Pd", "Pd", "Pd", "Pd", "Pd", "Pd", "Pd", "Pd", "Pd", "Pd", "Pd", "Pd", "Pd", "Pd", "Pd", "Pd", "Pd", "Pd", "Pd", "Pd", "Pd", "Pd", "Pd", "Pd", "Pd", "Pd", "Pd", "Pd", "Pd", "Pd", "Pd", "Pd", "Pd"], "positions_angstrom": [[1.643, -8.178, 5.619], [0.242, -3.622, 5.619], [9.749, -8.178, 5.619], [-0.292, -9.521, 5.5], [-1.694, -4.965, 5.5], [7.813, -9.521, 5.5], [3.077, -3.959, 6.242], [-5.029, -3.959, 6.242], [4.478, -8.515, 6.242], [-1.061, -6.675, 6.922], [-2.463, -2.119, 6.922], [7.044, -6.675, 6.922], [1.32, -5.803, 6.799], [-0.082, -1.247, 6.799], [2.721, -10.358, 6.799], [-3.546, -6.047, 7.307], [5.961, -10.603, 7.307], [4.559, -6.047, 7.307], [0.306, -8.611, 8.021], [-1.096, -4.055, 8.021], [8.411, -8.611, 8.021], [1.387, -3.316, 7.916], [4.19, -12.428, 7.916], [2.788, -7.872, 7.916], [-2.238, -8.169, 8.404], [-3.64, -3.614, 8.404], [5.867, -8.169, 8.404], [-5.385, -5.336, 9.058], [4.122, -9.892, 9.058], [2.72, -5.336, 9.058], [0.293, -6.053, 9.158], [-1.108, -1.497, 9.158], [1.695, -10.609, 9.158], [-2.153, -5.642, 9.733], [7.354, -10.197, 9.733], [5.953, -5.642, 9.733], [1.706, -8.262, 10.234], [0.304, -3.706, 10.234], [9.811, -8.262, 10.234], [2.772, -2.887, 10.262], [5.576, -11.999, 10.262], [4.174, -7.443, 10.262], [-0.776, -7.707, 10.843], [-2.18, -3.154, 10.886], [7.343, -7.718, 10.85], [1.691, -5.684, 11.477], [0.285, -1.151, 11.5], [3.094, -10.258, 11.468], [-3.912, -4.993, 11.51], [5.606, -9.547, 11.466], [4.197, -4.982, 11.474], [-0.817, -5.205, 11.996], [8.688, -9.786, 11.993], [0.576, -9.774, 11.922], [-2.55, -6.948, 12.564], [6.922, -11.521, 12.616], [5.568, -6.945, 12.532], [1.697, -3.155, 12.638], [4.468, -12.279, 12.652], [3.157, -7.668, 12.588], [0.652, -7.274, 13.272], [-0.747, -2.706, 13.401], [2.056, -11.866, 13.243], [-4.971, -5.357, 13.858], [4.534, -9.908, 13.763], [3.171, -5.376, 13.856], [-1.132, -9.08, 13.738], [-2.553, -4.509, 13.808], [6.946, -9.043, 13.775], [0.687, -4.762, 14.393], [10.154, -9.299, 14.423], [2.042, -9.308, 14.128], [3.147, -2.891, 14.845], [5.765, -11.973, 14.912], [4.632, -7.428, 14.816], [-1.093, -6.63, 14.913], [-2.655, -1.971, 14.963], [7.107, -6.548, 15.011], [2.032, -7.04, 15.338], [0.599, -2.214, 15.554], [3.565, -10.014, 16.098], [2.884, -15.114, 16.896], [0.987, -13.051, 16.452], [-0.896, -11.092, 17.011], [-3.971, -9.715, 16.552], [6.694, -16.116, 17.21], [5.332, -13.873, 16.798], [3.423, -12.131, 16.746], [1.305, -9.508, 16.812], [-1.61, -8.496, 16.507], [8.813, -14.552, 16.682], [7.473, -12.26, 16.875], [5.681, -10.138, 16.895], [-3.208, -12.457, 17.11], [-6.33, -11.341, 16.856], [4.404, -17.638, 16.995], [2.506, -17.129, 18.951], [0.821, -14.958, 18.917], [-0.994, -12.915, 18.999], [-2.707, -10.692, 19.01], [-4.476, -8.723, 19.076], [4.706, -15.591, 19.004], [3.014, -13.452, 19.019], [1.238, -11.417, 18.877], [-0.457, -9.214, 18.958], [-2.18, -7.157, 18.957], [7.022, -14.088, 18.97], [5.307, -11.998, 18.926], [3.474, -9.96, 18.865], [1.724, -7.703, 19.058], [-0.044, -5.576, 19.109], [2.739, -15.315, 20.982], [1.004, -13.189, 20.982], [-0.731, -11.063, 20.982], [-2.466, -8.937, 20.982], [6.708, -15.922, 20.982], [4.973, -13.796, 20.982], [3.239, -11.67, 20.982], [1.504, -9.544, 20.982], [-0.231, -7.418, 20.982], [8.943, -14.404, 20.982], [7.208, -12.278, 20.982], [5.473, -10.152, 20.982], [-2.965, -12.582, 20.982], [-4.7, -10.455, 20.982], [4.474, -17.441, 20.982], [2.489, -17.137, 22.928], [0.754, -15.011, 22.928], [-0.981, -12.885, 22.928], [-2.715, -10.759, 22.928], [-4.45, -8.633, 22.928], [4.724, -15.619, 22.928], [2.989, -13.493, 22.928], [1.254, -11.367, 22.928], [-0.481, -9.24, 22.928], [-2.216, -7.114, 22.928], [6.958, -14.1, 22.928], [5.223, -11.974, 22.928], [3.489, -9.848, 22.928], [1.754, -7.722, 22.928], [0.019, -5.596, 22.928]]}, "work_of_adhesion_is_capped": "The calculated work to part is larger than the metal's own work of cohesion, so the work of adhesion is the latter. The work to part is the interface's, and a margin of under about 0.1 J/m² doesn't settle which would break first.", "notes_on_the_results": {"warnings": ["The first layer's atoms have moved sideways against one another by 0.7 Å in rms, so that layer has turned or rearranged under the rest of the film, and the results are for that structure. In PET-MAD this placing takes 3.86 J/m² to part, against a median of 3.85 for all 16.", "The ceramic's top, from which the height is taken, is at its highest Si, and 0.68 Å above the bare face's. Of the atoms in its outer 1 Å, 3 of 6 Si have risen by 0.12 to 0.68 Å. The rest have kept their heights within 0.1 Å.", "By PET-MAD's energies of known phases, these two would react, by 0.46 eV an atom. This is their contact before any new phase has grown."]}, "run_times": ["search of a film's placings with PET-MAD (141 atoms): 216 s on 16 vCPUs (AMD EPYC).", "r²SCAN+rVV10 relaxation of a slab, 5 runs (60 to 141 atoms): 94 to 1,098 s each on 16 vCPUs (Intel Xeon)."]}